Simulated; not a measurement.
{"formula": "C8H18O12U", "space_group": "P-1", "property": "effective masses", "method": {"name": "r²SCAN+rVV10 without spin–orbit coupling or phonons, as the bare bands' conductivity masses, averaged over each edge's carriers at 300 K", "program": "The DFT code and BoltzTraP2 26.3.1"}, "notes": ["A carrier's mass is the harmonic mean over directions.", "The distance to the next band is the least at one k-point, among the states within 0.1 eV of the edge.", "A density-of-states mass gives the effective density of states at 300 K, and can lie under the conductivity mass where a band isn't parabolic.", "Values are capped at 50 mₑ. A heavier mass is only rough, and the interpolation's noise can make it far too light.", "In reality an actinide's 5f bands are much changed by spin–orbit coupling and by correlation, which are left out, so the figures for any edge that is made of them are only a rough guide.", "Coordinates of k are in the reciprocal axes of the conventional cell.", "The remaining notes are on the crystal's structure and ground state.", "In a crystal of molecules, the gap in r²SCAN+rVV10 was typically 35 to 45% narrower than by G₀W₀ in our tests.", "With spin–orbit coupling a gap in r²SCAN+rVV10 is usually too narrow, so it needn't be nearer the real one than the gap without."], "structure": {"cell": {"a": 6.859, "b": 7.479, "c": 7.948, "alpha": 92.88, "beta": 116, "gamma": 98.61}, "sites": [["U", "1a", 0, 0, 0], ["H", "2i", 0.0539, 0.4193, 0.7362], ["H", "2i", 0.1898, 0.5675, 0.6346], ["H", "2i", 0.1916, 0.2006, 0.5291], ["H", "2i", 0.2533, 0.4911, 0.2146], ["H", "2i", 0.3398, 0.5224, 0.8663], ["H", "2i", 0.344, 0.0285, 0.5433], ["H", "2i", 0.3588, 0.1421, 0.754], ["H", "2i", 0.4478, 0.2195, 0.2744], ["H", "2i", 0.5006, 0.139, 0.1137], ["C", "2i", 0.1186, 0.7027, 0.8349], ["C", "2i", 0.1775, 0.5414, 0.7641], ["C", "2i", 0.3475, 0.1578, 0.615], ["C", "2i", 0.4683, 0.7, 0.374], ["O", "2i", 0.0726, 0.8935, 0.2081], ["O", "2i", 0.0723, 0.306, 0.1734], ["O", "2i", 0.2525, 0.8539, 0.9034], ["O", "2i", 0.3653, 0.5922, 0.2122], ["O", "2i", 0.3799, 0.1646, 0.1404], ["O", "2i", 0.4175, 0.6806, 0.5031]], "relaxed_in": "r²SCAN+rVV10", "starting_structure": "a measured one from the Crystallography Open Database"}, "values": {"electron_mass_mₑ": "over 50", "electron_masses_by_direction_mₑ": {"along a": "over 50", "at 13° from [111]": "over 50", "at 12° from [01−1]": "over 50"}, "electron_density_of_states_mass_mₑ": 29, "effective_density_of_conduction_states_at_300_K_per_cm3": 4e+21, "conduction_bottom_at": "zone-boundary point k = (−0.5, 0.5, 0.5)", "distance_to_the_next_conduction_band_eV": 0.04, "hole_mass_mₑ": 24, "hole_masses_by_direction_mₑ": {"at 7° from c": 12, "at 22° from [111]": 34, "at 17° from [1−10]": "over 50"}, "hole_density_of_states_mass_mₑ": 20, "effective_density_of_valence_states_at_300_K_per_cm3": 2.2e+21, "valence_top_at": "zone-boundary point k = (−0.5, 0.5, 0.5)", "distance_to_the_next_valence_band_eV": 0.0}, "ground_state": {"method": "r²SCAN+rVV10", "program": "dft", "energy_above_hull_meV_per_atom": 90, "magnetic_order": "none"}, "notes_on_the_results": {"notes": ["Electrons, whose edge lies at the zone-boundary point k = (−0.5, 0.5, 0.5): 51 mₑ along a, 29000 at 13° from [111] and over 100000 at 12° from [01−1], with a harmonic mean of 150. Their density-of-states mass, with all bands and valleys, is 29.5 mₑ. At the edge's own wavevector, the next band lies 0.06 eV higher. Among the states within 0.1 eV of the edge, that vertical distance falls to about 0.04 eV.", "Holes, whose edge lies at the zone-boundary point k = (−0.5, 0.5, 0.5): 11.9 mₑ at 7° from c, 33.9 at 22° from [111] and 87 at 17° from [1−10], with a harmonic mean of 24.0. Their density-of-states mass, with all bands and valleys, is 19.9 mₑ. At the edge's own wavevector, the next band lies 0.09 eV lower. Among the states within 0.1 eV of the edge, that vertical distance falls to zero.", "The remaining notes are on the crystal's structure and ground state.", "Its volume ends 9% smaller than in the measured structure from which it began. The calculation leaves out thermal and zero-point expansion."], "on_the_method": {"known_error": "We have no test on crystals of molecules or on bands as narrow as its electrons' and holes', whose masses depend strongly on the functional, and whose real carriers often hop as small polarons."}}, "run_times": {"this_property": ["r²SCAN+rVV10 single point with band energies, 5 runs (39 atoms, 36 k-points): from 6 s (bands at 2 k-points) to 33 s (bands at 320 k-points) on 16 vCPUs, summing to 88 s.", "BoltzTraP2, band interpolation and Boltzmann transport (39 atoms, 8 bands, 141 irreducible k-points): 4 s on 4 vCPUs (Intel Xeon).", "Together these used 24 vCPU-minutes."]}}